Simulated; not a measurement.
{"formula": "Mg2Ti3O8", "space_group": "C2/m", "property": "phonon spectrum", "method": {"name": "harmonic phonons by finite displacements in r²SCAN", "program": "The DFT code for the forces and phonopy 4.13 for the interpolation, with our own scripts for the force constants and sums", "known_error": "In our tests of r²SCAN on insulators without moments, the highest optical frequency at Γ, without any longitudinal shift, was typically 1.3% from the measured one (91 crystals) and the entropy at 298 K 1.2% (62), with nine in ten within about 6 and 4%, but one soft polar mode was 30% too low."}, "notes": ["The force constants are from frozen waves at 6 distinct wavevectors, on a superlattice that is at least 9 Å across.", "The LO–TO splitting is from Born charges and ε∞ found by perturbation theory with r²SCAN.", "The optical frequencies at Γ are without the shift of the longitudinal modes.", "The sums over the modes are given whether or not the crystal survives to each temperature, and leave out anharmonicity and thermal expansion.", "An instability between the calculated wavevectors could be missed, as could a weak one to a uniform strain.", "The Debye temperature is that of a Debye spectrum with the same mean frequency, and can lie far from the usual one, which rests on the sound waves.", "The dispersion's lines are in the reciprocal axes of the conventional cell, and run from Γ up to the wave that doubles the primitive cell. A point with * is interpolated, which is least sure for the lowest branches, and can make a real mode imaginary. At ζ = 0 the longitudinal modes have their shift for that direction. On a superlattice under 10 Å across, a low mode with * can be off by half or more, as one was in our test of HfVGe. Here the interpolation may well make the lowest modes too soft.", "Wavevectors q are in the reciprocal axes of the conventional cell.", "The remaining notes are on the crystal's structure and ground state.", "The gap in r²SCAN is typically 20 to 30% too narrow, by our tests."], "caution": "Some of these results are doubtful; see the notes after them.", "values": {"has_imaginary_modes": null, "highest_frequency_cm-1": 773, "optical_frequencies_at_gamma_cm-1": [101, 132, 194, 200, 209, 237, 255, 256, 258, 267, 268, 277, 312, 330, 331, 343, 345, 410, 416, 422, 431, 449, 449, 460, 487, 496, 502, 549, 556, 582, 614, 616, 636, 660, 682, 708], "highest_longitudinal_frequency_at_gamma_cm-1": 773, "frequencies_at_zone_boundary_cm-1": {"q = (1, 0, 0)": [20, 55, 115, 117, 187, 196, 197, 217, 218, 228, 242, 253, 261, 263, 289, 308, 340, 343, 360, 391, 411, 423, 431, 433, 444, 450, 452, 471, 482, 517, 543, 546, 603, 625, 649, 672, 686, 721, 754], "q = (1, 0, 1/2)": [37, 122, 124, 146, 172, 203, 208, 212, 230, 251, 255, 258, 269, 281, 287, 308, 309, 311, 361, 373, 383, 399, 419, 438, 441, 451, 487, 491, 522, 531, 541, 554, 613, 637, 659, 674, 681, 725, 742], "q = (0, 0, 1/2)": [43, 113, 124, 139, 148, 208, 208, 220, 230, 234, 237, 246, 282, 284, 291, 303, 319, 351, 354, 357, 361, 393, 431, 445, 446, 458, 483, 494, 534, 541, 558, 576, 578, 609, 669, 672, 675, 720, 725], "q = (1/2, 1/2, 0)": [60, 97, 126, 138, 181, 187, 192, 222, 225, 246, 250, 258, 277, 290, 293, 299, 355, 357, 382, 383, 405, 411, 435, 446, 451, 466, 467, 470, 515, 527, 547, 564, 590, 628, 660, 678, 683, 707, 738], "q = (1/2, 1/2, 1/2)": [83, 108, 135, 151, 161, 199, 214, 225, 232, 240, 241, 280, 283, 299, 310, 316, 339, 349, 377, 380, 386, 407, 414, 415, 426, 449, 458, 488, 505, 522, 542, 565, 625, 625, 664, 678, 684, 706, 732]}, "dispersion_cm-1": {"(ζ, 0, 0)": {"ζ = 0": [0, 0, 0, 101, 132, 194, 204, 209, 237, 256, 256, 267, 268, 277, 312, 322, 331, 336, 345, 409, 410, 416, 422, 431, 449, 449, 466, 487, 496, 503, 549, 580, 586, 614, 616, 660, 682, 708, 748], "ζ = 1/2*": [7, 29, 112, 121, 137, 193, 197, 214, 228, 228, 247, 260, 264, 268, 304, 316, 336, 352, 355, 390, 414, 420, 427, 433, 449, 450, 453, 478, 494, 502, 545, 561, 610, 613, 633, 666, 685, 715, 751], "ζ = 1": [20, 55, 115, 117, 187, 196, 197, 217, 218, 228, 242, 253, 261, 263, 289, 308, 340, 343, 360, 391, 411, 423, 431, 433, 444, 450, 452, 471, 482, 517, 543, 546, 603, 625, 649, 672, 686, 721, 754]}, "(0, ζ, 0)": {"ζ = 0": [0, 0, 0, 101, 131, 200, 209, 218, 237, 255, 256, 258, 268, 277, 289, 326, 330, 343, 345, 410, 413, 416, 422, 449, 449, 460, 487, 495, 502, 549, 556, 582, 614, 616, 636, 650, 682, 708, 769], "ζ = 1/2*": [58, 88, 90, 156, 180, 187, 201, 223, 239, 239, 246, 263, 275, 284, 299, 305, 348, 364, 365, 391, 405, 414, 437, 439, 451, 466, 467, 474, 514, 535, 543, 558, 600, 621, 665, 677, 690, 694, 744], "ζ = 1": [20, 55, 115, 117, 187, 196, 197, 217, 218, 228, 242, 253, 261, 263, 289, 308, 340, 343, 360, 391, 411, 423, 431, 433, 444, 450, 452, 471, 482, 517, 543, 546, 603, 625, 649, 672, 686, 721, 754]}, "(0, 0, ζ)": {"ζ = 0": [0, 0, 0, 101, 147, 194, 209, 236, 237, 255, 256, 267, 268, 277, 312, 330, 331, 333, 345, 410, 416, 422, 431, 449, 449, 459, 466, 487, 496, 527, 549, 582, 614, 616, 636, 660, 682, 708, 767], "ζ = 1/4*": [66, 74, 105, 140, 148, 162, 205, 224, 229, 239, 242, 271, 272, 280, 289, 320, 338, 343, 348, 365, 402, 413, 433, 446, 448, 461, 468, 490, 514, 520, 565, 577, 593, 620, 638, 670, 696, 711, 748], "ζ = 1/2": [43, 113, 124, 139, 148, 208, 208, 220, 230, 234, 237, 246, 282, 284, 291, 303, 319, 351, 354, 357, 361, 393, 431, 445, 446, 458, 483, 494, 534, 541, 558, 576, 578, 609, 669, 672, 675, 720, 725]}}, "density_of_states": {"bin_width_cm-1": 40, "percent_of_modes": [0, 2, 4, 5, 4, 9, 10, 7, 6, 6, 8, 8, 5, 6, 2, 4, 4, 6, 3, 0]}, "mean_frequency_cm-1": 388, "mean_frequency_by_element_cm-1": {"Mg": 262, "Ti": 303, "O": 452}, "debye_temperature_of_the_mean_frequency_K": 745, "widest_gap_cm-1": 0, "zero_point_energy_meV_per_atom": 72.2, "vibrational_free_energy_meV_per_atom": {"50 K": 72, "100 K": 71, "200 K": 64, "298 K": 51, "600 K": -26, "1000 K": -183}, "vibrational_entropy_J_per_K_mol_atoms": {"50 K": 0.8, "100 K": 3.2, "200 K": 10.1, "298 K": 16.6, "600 K": 31.3, "1000 K": 43.3}, "isochoric_heat_capacity_J_per_K_mol_atoms": {"50 K": 1.7, "100 K": 6.0, "200 K": 14.0, "298 K": 18.4, "600 K": 22.9, "1000 K": 24.2}, "isochoric_specific_heat_at_298_K_J_per_g_K": 0.747, "mean_on_site_force_constant_N_per_m": {"Mg": 110, "Ti": 366, "O": 217}, "rms_displacement_along_one_axis_at_298_K_Å": null, "rms_displacement_along_one_axis_at_0_K_Å": null, "rms_displacement_by_axis_at_298_K_Å": null}, "structure": {"cell": {"a": 10.329, "b": 5.924, "c": 4.931, "beta": 110.89}, "sites": [["Mg", "4i", 0.2763, 0, 0.8487], ["Ti", "2a", 0, 0, 0], ["Ti", "4h", 0, 0.267, 0.5], ["O", "4i", 0.1077, 0, 0.4168], ["O", "4i", 0.3946, 0, 0.5806], ["O", "8j", 0.1152, 0.2255, 0.9042]], "relaxed_in": "r²SCAN", "starting_structure": "a calculated one from the Alexandria database"}, "ground_state": {"method": "r²SCAN", "program": "dft", "energy_above_hull_meV_per_atom": 62, "magnetic_order": "none"}, "notes_on_the_results": {"notes": ["No mode is imaginary at the wavevectors that were calculated. Between them the interpolation dips to 26i cm⁻¹ in a few modes, which is probably its own error. Calculated directly at q = (1/2, 0, −1/8), where it gave 22i, the lowest mode is 44 cm⁻¹.", "The zone's boundary is listed only where a wave doubles the cell. The softest mode there has 49% of its kinetic energy on O and 43% on Ti, and moves the atoms mostly along c.", "The spectrum has no gap wider than 6 cm⁻¹.", "The displacements are unsettled and may be far off, and the sums at 50 to 200 K are less sure than the rest, since they rest on the longest waves, which the interpolation makes too soft.", "A mode at Γ or on the zone's boundary is too soft, beside the calculation's noise, to be sure of its frequency or that it's real.", "The remaining notes are on the crystal's structure and ground state.", "Another structure of this formula, one from the Materials Project in space group P6_3mc, lies 14 meV per atom below the crystal."]}, "run_times": {"this_property": ["r²SCAN single point, 2 runs (13 atoms): 14 s (192 k-points) and 17 s (200 k-points) on 4 vCPUs (AMD EPYC).", "r²SCAN single point, 117 runs: from 7 s (13 atoms, 192 k-points) to 1.9 min (104 atoms, 25 k-points) on 16 vCPUs (AMD EPYC), summing to 55 min.", "r²SCAN DFPT permittivity and Born charges with their ground state (13 atoms, 72 k-points, further k-points of its own for the field's response): 10 s on 16 vCPUs (AMD EPYC).", "phonopy, phonon spectrum and thermal properties from given force constants (13 atoms): 19 s on 4 vCPUs (Intel Xeon).", "phonopy, phonon density of states from given force constants (13 atoms): 9 s on 4 vCPUs (Intel Xeon).", "phonopy, phonon dispersion from given force constants (13 atoms): 1 s on 4 vCPUs (Intel Xeon).", "Together these used 15 vCPU-hours."]}}